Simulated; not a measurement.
{"formula": "K2Na4Be2O5", "space_group": "P4_2/mnm", "property": "point defect", "of": {"defect": "Gd on Na's site", "site": ["Na", "4e", 0, 0, 0.2256]}, "method": {"name": "DD-RSH-CAM supercell at one k-point, with the atoms held where r²SCAN left them after a search in PBEsol, and corrected for its size, with the 4f electrons of Gd held in the core, as many as Gd³⁺ has", "program": "VASP 6.6.1, with our DFT code for the band gap and the permittivities, and pydefect 0.10.1 for the correction", "known_error": "This sort of defect wasn't checked systematically, but donors' levels deeper than 0.1 eV were 0.4 eV from measured ones on average, and anion vacancies' 0.2 eV; any level at which the 4f shell of Gd gains or loses an electron is missing, and so is any charge that needs one."}, "notes": ["Charges from +2 to 0 were calculated, in a supercell of 104 atoms whose images lie 11.8 Å apart. There, at one mean-value k-point, away from Γ, VASP relaxed eleven defect structures with PBEsol, and then, with r²SCAN, the best at each charge that the defect held. A relaxation stops, often at its first step in the second functional, once it is predicted to gain under 4 meV more in the first or 8 meV in the second, and that gain is counted. One that runs out of steps may have up to 50 meV left. The size correction (after Kumagai and Oba) uses a static permittivity of 6.4 to 7.3 by axis. Of two sites it is on the one that is lowest at a charge of +2, by 0.41 eV in PBEsol. Its other charges were started only there, and on another site its levels may differ.", "The remaining notes are on the crystal's structure and ground state.", "The gap in r²SCAN is typically 20 to 30% too narrow, by our tests."], "caution": "Some of these results are doubtful; see the notes after them.", "structure": {"cell": {"a": 5.923, "c": 9.948}, "sites": [["K", "4f", 0.32, 0.32, 0], ["Na", "4d", 0, 0.5, 0.25], ["Na", "4e", 0, 0, 0.2256], ["Be", "4g", 0.1873, 0.8127, 0], ["O", "2a", 0, 0, 0], ["O", "8j", 0.2257, 0.2257, 0.3619]], "relaxed_in": "r²SCAN", "starting_structure": "a calculated one from the Materials Project"}, "values": {"stable_charges": null, "transition_levels": null}, "ground_state": {"method": "r²SCAN", "program": "our DFT code", "energy_above_hull_meV_per_atom": 0, "magnetic_order": "none"}, "notes_on_the_results": {"notes": ["VASP then ran DD-RSH-CAM on two of the defect's structures and on the perfect cell, with the atoms held. Those are the states that were stable in r²SCAN or might become so, and the hybrid hasn't tested any other charge. The valence-band top is the perfect cell's highest level, moved by r²SCAN's step from its k-point to the true top, and the gap of 6.6 eV is DD-RSH-CAM's by our DFT code. DD-RSH-CAM's share of exact exchange falls from 100% at short range to 38% at long range, which is the inverse of the crystal's electronic permittivity, and is half way between at 0.4 Å.", "Its levels in DD-RSH-CAM aren't settled, since at a charge of +1 a carrier has a wide orbital, which in so small a cell gains up to 0.6 eV too much by exchange with itself.", "Counting from the valence-band top, the study from r²SCAN's energies, in HSE06's gap of 4.1 eV, has (+2/+1) not settled; (+1/0) not settled. Not all of that study's levels are settled.", "These further numbers aren't settled. By DD-RSH-CAM's own states, at +2 and +1, (+2/+1) lies 1.16 eV below the conduction-band bottom. The energy of so spread an electron depends on the cell. At its one k-point, the perfect crystal's lowest empty level lies 0.41 eV above the conduction-band bottom, and the electron gains up to 0.60 eV by exchange with itself."]}, "run_times": {"this_property": ["Our DFT code, r²SCAN DFPT permittivity and Born charges with their ground state (26 atoms, 36 k-points, further k-points of its own for the field's response): 15 s on 16 vCPUs (AMD EPYC).", "Our DFT code, RPA@r²SCAN dielectric matrix at one q-point with its ground state (26 atoms, 2 k-points, 1,456 empty bands, 150 eV screening cutoff): 33 s on 16 vCPUs (AMD EPYC).", "Our DFT code, DD-RSH-CAM single point (26 atoms, 18 k-points): 57 s on 16 vCPUs (AMD EPYC).", "Our DFT code, DD-RSH-CAM's screened stand-in single point with band energies (26 atoms, 18 k-points, bands at 1 k-point): 47 s on 16 vCPUs (AMD EPYC).", "Our DFT code, r²SCAN single point (26 atoms, 36 k-points): 16 s on 4 vCPUs (Intel Xeon).", "Our DFT code, HSE06 single point with band energies (26 atoms, 18 k-points, bands at 1 k-point): 33 s on 16 vCPUs (AMD EPYC).", "Our DFT code, r²SCAN single point with band energies (26 atoms, 75 k-points, bands at 4 k-points): 12 s on 4 vCPUs (Intel Xeon).", "Our DFT code, r²SCAN DFPT Γ-point phonons, permittivity and Born charges with their ground state (26 atoms, 36 k-points, further k-points of its own for the field's response): 37 s on 16 vCPUs (AMD EPYC).", "pydefect, finite-size charge corrections, 9 runs: 2 to 3 s each on 4 vCPUs (AMD EPYC), summing to 22 s.", "Its runs, timed or not, include those on the perfect crystal, and the semilocal search for the defect's structures."]}}